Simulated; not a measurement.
{"formula": "Rb3TlF6", "space_group": "I4/mmm", "property": "electric field gradients and quadrupole couplings", "method": {"name": "r²SCAN", "program": "dft", "known_error": "In our tests on 74 crystals, 83 quadrupole couplings of various elements lay typically 10% from the measured ones, and within 25% four times in five, though small ones can be far off."}, "notes": ["The gradients are for atoms at rest. Vzz is the tensor's principal value of largest size. A coupling is the size of eQVzz/h, for the isotope's tabulated quadrupole moment Q (Stone, IAEA, INDC(NDS)-0833, 2021). A site's number counts its element's sites in the structure's order.", "Spin–orbit coupling is left out, which can move the gradients at and beside Tl. In our tests it moved some heavy elements' by next to nothing, and Bi's in Bi₂Se₃ by over half.", "We haven't compared a gradient at Tl with measurement, so the known error doesn't cover it.", "The remaining notes are on the crystal's structure and ground state.", "A real form can lie above another if it is made at high pressure or temperature. DFT can also misrank two forms, as r²SCAN puts rutile above anatase, and hcp Co above bcc.", "The gap of a halide in r²SCAN is typically 25 to 35% too narrow, by our tests."], "values": {"sites": {"Rb1": {"Vzz_1e21_V_per_m2": -10.8, "asymmetry": 0.0, "Vzz_axis": "along c (towards a neighbouring F)", "isotope": "87Rb", "quadrupole_coupling_size_MHz": 34.8, "highest_NQR_line_MHz": 17.4}, "Rb2": {"Vzz_1e21_V_per_m2": -11.1, "asymmetry": 0.0, "Vzz_axis": "along c", "isotope": "87Rb", "quadrupole_coupling_size_MHz": 36.0, "highest_NQR_line_MHz": 18.0}, "Tl": {"Vzz_1e21_V_per_m2": 17.0, "asymmetry": 0.0}, "F1": {"Vzz_1e21_V_per_m2": 5.84, "asymmetry": 0.0}, "F2": {"Vzz_1e21_V_per_m2": 8.46, "asymmetry": 0.08}}}, "structure": {"cell": {"a": 6.819, "c": 9.742}, "sites": [["Rb", "2a", 0, 0, 0], ["Rb", "4d", 0, 0.5, 0.25], ["Tl", "2b", 0, 0, 0.5], ["F", "4e", 0, 0, 0.269], ["F", "8j", 0.1876, 0.5, 0]], "relaxed_in": "r²SCAN", "starting_structure": "a calculated one from the Materials Project"}, "ground_state": {"method": "r²SCAN", "program": "dft", "energy_above_hull_meV_per_atom": 103, "magnetic_order": "none"}, "notes_on_the_results": {"notes": ["The remaining notes are on the crystal's structure and ground state.", "The crystal lies 103 meV per atom above another structure of this formula, one built by analogy with a form of Rb₃TlCl₆, in space group P2_1/c."]}, "run_times": {"this_property": ["r²SCAN single point with electric field gradients (10 atoms, 200 k-points): 9 s on 4 vCPUs (AMD EPYC)."]}}